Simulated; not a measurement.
{"series": "Guests making the same hops into vacancies of amorphous Ti₃₈B₂₅N₃₇, in which only the guest changes", "guest": "Au", "host": "amorphous Ti₃₈B₂₅N₃₇", "what": "One Au atom on a site of Ti, hopping into a vacancy of that site's element beside it. A real glass needn't diffuse by vacancies, which can close up, above all when it's warm.", "method": "Plane-wave PAW DFT in our DFT code, in neutral cells at the host's own lattice, with a Gaussian smearing of 0.1 eV and no vibrational terms. r²SCAN relaxed the atoms to about 0.025 eV/Å, and ran climbing-image elastic bands to 0.06, at the one k-point (¼, ¼, ¼) and without the program's default test that a top has only one unstable direction. Its energies are single points with a search for lower electronic states, on a shifted 2×2×2 mesh, with a smooth cutoff centred on 510 eV, and are extrapolated to no smearing. PBEsol and RPBE have the same structures, scaled to the host's volume in that functional, with no relaxation or search of their own, so a very low barrier can come out negative. They start from r²SCAN's state, or for a foreign guest from V to Ni afresh, with a moment on it.", "search": "The learned potential PET-MAD-S 1.6 tried 24 random vacancies, each with up to three of its nearest like atoms. 24 stayed open at both ends of a hop with a barrier, and each took its easiest such hop. r²SCAN ran 12 of them for the host's own atom, and these are among those that it confirmed. So they aren't a fair sample of all its sites, and probably favour that atom over a guest. A guest starts from that atom's band. The potential also relaxed three bowed paths for it, and r²SCAN ran the lowest that went another way, if that was about as low. Other neighbours' hops, and the vacancy's way back round the guest, weren't tried.", "definitions": "The substitution energy is that of exchanging a host atom for the guest, with both elements as reservoirs. It and the binding count from any lower state to which the host relaxed once its atom was put back (host_settled_by_eV). A vacancy's formation energy is against its own element too. The binding is positive where the guest makes the vacancy cheaper to form. The barrier is the path's top over its start. The activation over the host's own atom is the guest's barrier, less that atom's on the same hop and less the binding. An element's reference is its crystal, relaxed in each functional: face-centred cubic Au; hexagonal close-packed Ti. A rate is (kT/h) exp(−barrier/kT), with that prefactor assumed, for a guest that is already at the start. It ignores the hop back, and so is no rate of diffusion. Neighbours lie within 0.45 Å of the sum of the two covalent radii. Charges and volumes are Bader's, and are null where the program warned of unstable basins at or beside the guest, and for Be, whose charges proved erratic. Moments are Hirshfeld's, and in a host that is otherwise no magnet a small one on the cell alone may be an artefact. atoms_near lists those within 3.6 Å of the guest, by their x, y and z from it in Å. band is at the one k-point, and gives each image's distance of the guest from its start in Å, and its energy in eV. Of the other bands, an unfinished one was usually stopped as too high, so its top is no saddle, and one to no well ends under 0.05 eV below its top. band's_warnings are the program's own codes. estimated_change_at_a_relaxed_volume_eV comes from the pressures and the bulk modulus, and isn't included in any value.", "lab_check": "This sort of host hasn't been checked. In metallic glasses, changes between guests in the main method's mean activation over the host's own atom missed those in measured activation energies of diffusion by 105% of their size.", "known_errors": "Sites differ, and one guest's barriers in one host scatter by a median 60% of their mean. A missed path leaves a barrier too high. Twice as many bowed paths from another seed moved 48 barriers by a mean of 0.000 eV (0.0% of their mean size). Going from the one k-point to the mesh moved 1309 barriers of voids and vacancies by a mean of 0.05 eV (5% of their mean size), and a 3×3×3 mesh then moved 16 voids' barriers by a mean of 0.02 eV (1% of their mean size). VASP's r²SCAN, on the same structures, differed from 23 barriers by a mean of 0.005 eV (0.5% of their mean size). The test of a top's order left 13 voids' barriers unchanged, 12 of them in metallic glasses. Three more, in trial cells of nitrides, gave no comparison, as the repeat found a lower start. No larger cell was tried.", "the_host": {"cells": "3 periodic cells with no surface, chosen from four or five for a low energy and no strong Bragg peak, though so small a cell can be partly ordered or demixed. Learned potentials quenched them from the melt (NEP89, under 1 GPa, at about 7 and 8 K/ps; PET-MAD-S 1.6 at about 300 K/ps), with springs to keep hot anions from pairing. The learned PET-MAD-S 1.6 annealed each briefly and kept whichever of 400 or more local disturbances, swaps of unlike atoms among them, lowered it, and r²SCAN relaxed it to about zero stress. Such a glass can still settle further, and a deposited film can be more porous, less pure or crystalline.", "atoms_in_a_cell": {"B": 30, "N": 45, "Ti": 45}, "in_r²SCAN_without_spin": {"density_g_cm3": 4.27, "one_cell's_rough_bulk_modulus_GPa": 180, "states_at_the_Fermi_level_per_eV_and_atom": 0.31, "mean_Bader_charges_e": {"B": 0.27, "N": -1.88, "Ti": 1.7}}}, "over_the_hops": {"on_Ti_sites": {"substitution_energy_eV": {"count": 4, "mean": {"r²SCAN": 4.06, "PBEsol": 4.16, "RPBE": 3.78}, "r²SCAN's_range": [3.15, 4.97], "r²SCAN's_standard_error": 0.45, "methods'_agreement_beyond_0.05_eV": {"on_each_member's_sign": {"agree": 4, "disagree": 0}, "on_each_pair's_order": {"agree": 6, "disagree": 0}}}, "binding_to_the_vacancy_eV": {"count": 3, "mean": {"r²SCAN": -0.06, "PBEsol": -0.03, "RPBE": 0.03}, "r²SCAN's_range": [-0.8, 0.38], "r²SCAN's_standard_error": 0.37, "methods'_agreement_beyond_0.05_eV": {"on_each_member's_sign": {"agree": 3, "disagree": 0}, "on_each_pair's_order": {"agree": 2, "disagree": 1}}}, "barrier_eV": {"count": 2, "mean": {"r²SCAN": 0.62, "PBEsol": 0.68, "RPBE": 0.68}, "r²SCAN's_range": [0.58, 0.66], "r²SCAN's_standard_error": 0.04, "methods'_agreement_beyond_0.05_eV": {"on_each_member's_sign": {"agree": 2, "disagree": 0}, "on_each_pair's_order": {"agree": 1, "disagree": 0}}}, "activation_over_the_host's_own_atom_eV": {"count": 2, "mean": {"r²SCAN": -0.17, "PBEsol": -0.32, "RPBE": -0.24}, "r²SCAN's_range": [-0.22, -0.13], "r²SCAN's_standard_error": 0.05, "methods'_agreement_beyond_0.05_eV": {"on_each_member's_sign": {"agree": 2, "disagree": 0}, "on_each_pair's_order": {"agree": 0, "disagree": 0, "too_close_to_tell": 1}}}}}, "hops": [{"hop": 1, "cell": 1, "between_sites_of": "Ti", "no_barrier": "From both sites the guest relaxed to within 1 Å of one place, so it makes no hop between them.", "substitution_energy_eV": {"r²SCAN": 3.15, "PBEsol": 3.26, "RPBE": 3.0}, "binding_to_the_vacancy_eV": {"r²SCAN": 0.38, "PBEsol": 0.22, "RPBE": 0.33}, "barrier_of_the_host's_own_atom_eV": {"r²SCAN": 1.59, "PBEsol": 1.57, "RPBE": 1.51}, "vacancy's_formation_energy_with_no_guest_eV": {"PBEsol": 3.95, "RPBE": 3.15}, "in_r²SCAN": {"with_no_vacancy": {"distance_from_the_site_Å": 0.8, "neighbours": {"B": {"count": 1, "shortest_Å": 2.19, "mean_Å": 2.19}, "N": {"count": 2, "shortest_Å": 2.28, "mean_Å": 2.39}, "Ti": {"count": 7, "shortest_Å": 2.6, "mean_Å": 2.98}}, "charge_e": -0.54, "volume_Å³": 23.0, "moment_μB": 0.0}, "at_the_start": {"neighbours": {"B": {"count": 2, "shortest_Å": 2.15, "mean_Å": 2.3}, "N": {"count": 1, "shortest_Å": 2.41, "mean_Å": 2.41}, "Ti": {"count": 5, "shortest_Å": 2.66, "mean_Å": 2.86}}, "charge_e": -0.61, "volume_Å³": 23.8, "moment_μB": 0.0, "atoms_near": "B 1.80 0.93 0.71; N -2.06 -1.21 0.36; B -0.16 -0.44 -2.40; N -1.64 1.86 0.60; Ti 1.91 -1.30 -1.31; Ti -1.12 -2.22 -1.02; Ti 1.34 -0.94 2.20; N 1.53 2.29 0.39; Ti -2.96 0.39 0.84; Ti -0.20 3.07 -0.44; B 0.36 -1.93 -2.79; N -1.24 2.52 -1.97; Ti -2.15 0.89 -2.62; N -0.48 -3.50 0.39"}}}, {"hop": 2, "cell": 2, "between_sites_of": "Ti", "left_the_site": "With no vacancy beside it, the guest slid 1.0 Å off the site.", "doubts": ["At the start, the guest lies over 1 Å from its place in the hop of the host's own atom."], "barrier_eV": {"r²SCAN": 0.66, "PBEsol": 0.76, "RPBE": 0.77}, "end_over_start_eV": {"r²SCAN": -0.02, "PBEsol": 0.11, "RPBE": 0.09}, "substitution_energy_eV": {"r²SCAN": 3.47, "PBEsol": 3.57, "RPBE": 3.18}, "binding_to_the_vacancy_eV": {"r²SCAN": -0.8, "PBEsol": -0.7, "RPBE": -0.59}, "activation_over_the_host's_own_atom_eV": {"r²SCAN": -0.13, "PBEsol": -0.33, "RPBE": -0.16}, "barrier_of_the_host's_own_atom_eV": {"r²SCAN": 1.58, "PBEsol": 1.79, "RPBE": 1.52}, "vacancy's_formation_energy_with_no_guest_eV": {"r²SCAN": 2.52, "PBEsol": 2.88, "RPBE": 2.03}, "log10_of_the_hop's_rate_per_s": {"100 °C": {"r²SCAN": 4.0, "PBEsol": 2.6, "RPBE": 2.5, "spread": 1.5}, "400 °C": {"r²SCAN": 8.2, "PBEsol": 7.4, "RPBE": 7.4, "spread": 0.8}}, "in_r²SCAN": {"with_no_vacancy": {"distance_from_the_site_Å": 1.0, "neighbours": {"B": {"count": 2, "shortest_Å": 2.57, "mean_Å": 2.57}, "N": {"count": 2, "shortest_Å": 2.0, "mean_Å": 2.05}, "Ti": {"count": 4, "shortest_Å": 2.78, "mean_Å": 2.98}}, "charge_e": 0.12, "volume_Å³": 20.7, "moment_μB": 0.0}, "at_the_start": {"neighbours": {"B": {"count": 2, "shortest_Å": 2.48, "mean_Å": 2.56}, "N": {"count": 2, "shortest_Å": 1.99, "mean_Å": 2.05}, "Ti": {"count": 5, "shortest_Å": 2.79, "mean_Å": 3.09}}, "charge_e": 0.16, "volume_Å³": 21.4, "moment_μB": 0.0, "atoms_near": "N -1.27 -1.25 -0.89; N 1.59 1.01 0.93; B 1.38 2.07 -0.03; B -0.14 1.33 -2.27; Ti 0.90 0.33 2.62; B 1.39 1.79 -1.68; Ti 0.93 -1.08 -2.45; N 2.46 -1.35 -1.13; N -1.97 1.33 1.87; B -0.92 -2.38 -1.80; Ti 2.93 -0.63 0.90; N -1.33 2.09 -2.04; Ti -2.72 -0.35 1.85; N 1.78 -1.47 2.38; B -1.02 2.39 2.10; N -0.16 0.33 -3.35; Ti -2.14 -0.56 -2.57; B 0.41 3.50 0.17; N -1.95 -2.26 1.98; Ti -2.64 -2.43 -0.03"}, "at_the_top": {"neighbours": {"B": {"count": 1, "shortest_Å": 2.59, "mean_Å": 2.59}, "N": {"count": 3, "shortest_Å": 2.1, "mean_Å": 2.21}, "Ti": {"count": 3, "shortest_Å": 2.73, "mean_Å": 3.02}}, "charge_e": 0.36, "volume_Å³": 21.0, "moment_μB": 0.0, "atoms_near": "N -0.52 0.50 1.97; N 0.12 1.23 -1.87; N 0.42 -2.10 -0.83; B 1.33 0.47 -2.18; Ti -1.31 -1.23 2.05; B 0.43 1.60 2.27; Ti -0.71 -1.48 -2.42; B 2.77 1.09 0.08; N 0.81 2.67 1.31; N -2.62 -1.57 0.51; N 3.04 0.08 1.03; B 1.87 2.61 0.29; B 2.85 0.81 -1.57; N -2.29 -0.23 -2.50; Ti -1.06 -3.23 0.06; N 1.25 -0.51 -3.26; Ti 2.30 -0.52 2.67"}, "moving_most_across_the_top": "the guest", "at_the_end": {"neighbours": {"B": {"count": 1, "shortest_Å": 2.53, "mean_Å": 2.53}, "N": {"count": 2, "shortest_Å": 2.07, "mean_Å": 2.07}, "Ti": {"count": 4, "shortest_Å": 2.75, "mean_Å": 2.83}}, "charge_e": 0.17, "volume_Å³": 20.8, "moment_μB": 0.0}, "jump_Å": 3.72, "neighbours_left_behind": 8, "other_atoms_that_moved_over_1_Å": [], "band": [[0.0, 0.0], [0.5, 0.29], [1.0, 0.47], [1.3, 0.46], [1.7, 0.61], [2.1, 0.2], [2.5, -0.09], [2.9, 0.15], [3.4, -0.01], [3.7, -0.1]], "other_bands'_tops_eV": ["0.61"], "moved_with_spin": false, "rise_in_the_cell's_pressure_from_start_to_top_GPa": -0.59, "estimated_change_at_a_relaxed_volume_eV": {"barrier": 0.06}}}, {"hop": 3, "cell": 2, "between_sites_of": "Ti", "barrier_eV": {"r²SCAN": 0.58, "PBEsol": 0.59, "RPBE": 0.6}, "end_over_start_eV": {"r²SCAN": 0.32, "PBEsol": 0.3, "RPBE": 0.35}, "substitution_energy_eV": {"r²SCAN": 4.67, "PBEsol": 4.83, "RPBE": 4.39}, "binding_to_the_vacancy_eV": {"r²SCAN": 0.24, "PBEsol": 0.4, "RPBE": 0.35}, "activation_over_the_host's_own_atom_eV": {"r²SCAN": -0.22, "PBEsol": -0.31, "RPBE": -0.33}, "barrier_of_the_host's_own_atom_eV": {"r²SCAN": 0.56, "PBEsol": 0.5, "RPBE": 0.58}, "vacancy's_formation_energy_with_no_guest_eV": {"r²SCAN": 2.94, "PBEsol": 3.47, "RPBE": 2.65}, "log10_of_the_hop's_rate_per_s": {"100 °C": {"r²SCAN": 5.0, "PBEsol": 4.9, "RPBE": 4.8, "spread": 0.2}, "400 °C": {"r²SCAN": 8.8, "PBEsol": 8.7, "RPBE": 8.7, "spread": 0.1}}, "in_r²SCAN": {"with_no_vacancy": {"distance_from_the_site_Å": 0.3, "neighbours": {"B": {"count": 2, "shortest_Å": 2.26, "mean_Å": 2.26}, "N": {"count": 2, "shortest_Å": 2.13, "mean_Å": 2.27}, "Ti": {"count": 6, "shortest_Å": 2.61, "mean_Å": 2.9}}, "charge_e": -0.17, "volume_Å³": 17.9, "moment_μB": 0.0}, "at_the_start": {"neighbours": {"B": {"count": 2, "shortest_Å": 2.12, "mean_Å": 2.18}, "N": {"count": 2, "shortest_Å": 2.24, "mean_Å": 2.33}, "Ti": {"count": 4, "shortest_Å": 2.69, "mean_Å": 2.95}}, "charge_e": -0.06, "volume_Å³": 19.2, "moment_μB": 0.0, "atoms_near": "B -1.68 -0.26 1.26; N 1.51 0.09 1.66; B 0.16 2.23 0.21; N 0.61 -0.21 -2.32; N -1.87 -1.55 0.73; N 1.07 2.21 -0.98; Ti -2.42 -0.63 -1.00; B 2.62 -0.56 0.87; Ti -2.20 1.85 0.47; N -2.20 1.40 -1.48; N 2.66 -1.37 -0.34; Ti 1.54 -1.80 -1.87; N -1.61 0.38 2.54; Ti 2.48 1.80 0.83; N 0.41 -3.10 -1.13; N 0.81 3.04 1.27; Ti -0.61 2.77 -1.95; Ti 1.91 1.30 -2.59; Ti 0.14 0.99 3.43"}, "at_the_top": {"neighbours": {"B": {"count": 1, "shortest_Å": 2.32, "mean_Å": 2.32}, "N": {"count": 2, "shortest_Å": 2.12, "mean_Å": 2.13}, "Ti": {"count": 5, "shortest_Å": 2.9, "mean_Å": 3.16}}, "charge_e": 0.3, "volume_Å³": 19.6, "moment_μB": 0.0, "atoms_near": "N -2.10 0.08 -0.29; N 1.38 1.53 0.58; B -1.84 1.40 0.14; N 1.72 -1.51 1.26; N 0.30 -1.60 -2.10; B 2.54 0.95 -0.19; Ti -2.42 -1.32 0.91; Ti 2.13 0.31 1.98; N 2.59 0.12 -1.40; N -1.75 2.01 1.44; B 1.68 -2.67 0.31; B -1.15 -2.97 0.25; Ti 1.38 -0.26 -2.88; N -1.41 -1.14 2.66; B 1.20 -2.59 -1.49; Ti 0.09 -2.62 2.11; Ti -2.53 0.95 -2.03; Ti -0.04 2.53 2.41; B 0.30 -3.51 -0.19; Ti -1.33 -2.64 -2.03"}, "moving_most_across_the_top": "the guest", "at_the_end": {"neighbours": {"N": {"count": 3, "shortest_Å": 2.05, "mean_Å": 2.19}, "Ti": {"count": 4, "shortest_Å": 2.68, "mean_Å": 2.93}}, "charge_e": 0.32, "volume_Å³": 18.1, "moment_μB": 0.0}, "jump_Å": 2.37, "neighbours_left_behind": 7, "other_atoms_that_moved_over_1_Å": [], "band": [[0.0, 0.0], [0.3, 0.17], [0.7, 0.56], [1.1, 0.56], [1.5, 0.54], [1.8, 0.61], [2.2, 0.45], [2.4, 0.35]], "other_bands'_tops_eV": ["0.61"], "moved_with_spin": false, "rise_in_the_cell's_pressure_from_start_to_top_GPa": -0.26, "estimated_change_at_a_relaxed_volume_eV": {"barrier": 0.01}}}, {"hop": 4, "cell": 3, "between_sites_of": "Ti", "no_barrier": "From both sites the guest relaxed to within 1 Å of one place, so it makes no hop between them.", "no_binding": "The guest's places with and without the vacancy are 2.2 Å apart, so the difference between two sites would count as binding.", "doubts": ["At the start, the guest lies over 1 Å from its place in the hop of the host's own atom."], "substitution_energy_eV": {"r²SCAN": 4.97, "PBEsol": 4.98, "RPBE": 4.57}, "barrier_of_the_host's_own_atom_eV": {"r²SCAN": 1.06, "PBEsol": 1.11, "RPBE": 1.04}, "vacancy's_formation_energy_with_no_guest_eV": {"PBEsol": 3.96, "RPBE": 3.14}, "in_r²SCAN": {"with_no_vacancy": {"distance_from_the_site_Å": 1.0, "neighbours": {"B": {"count": 2, "shortest_Å": 2.0, "mean_Å": 2.11}, "N": {"count": 2, "shortest_Å": 2.13, "mean_Å": 2.31}, "Ti": {"count": 7, "shortest_Å": 2.74, "mean_Å": 2.99}}, "charge_e": -0.56, "volume_Å³": 19.6, "moment_μB": 0.0}, "at_the_start": {"neighbours": {"B": {"count": 1, "shortest_Å": 2.11, "mean_Å": 2.11}, "N": {"count": 1, "shortest_Å": 2.05, "mean_Å": 2.05}, "Ti": {"count": 6, "shortest_Å": 2.68, "mean_Å": 3.06}}, "charge_e": -0.21, "volume_Å³": 21.4, "moment_μB": 0.0, "atoms_near": "N -0.03 1.12 -1.72; B 0.29 0.00 2.09; N 0.07 1.43 2.15; Ti 1.88 -1.63 0.99; B -0.10 0.08 -2.72; N -2.72 0.74 0.13; N 0.39 -2.79 0.02; Ti -0.83 -2.29 1.65; Ti -2.06 0.84 2.12; N 3.11 -0.48 -0.04; Ti -2.07 1.17 -2.05; Ti 2.46 -0.49 -1.89; B 1.51 -2.74 -0.96; N -2.34 -2.35 0.15; B -1.43 -0.94 -2.89; Ti -0.19 3.10 1.38; N 1.47 -2.24 -2.30; B -0.66 -0.45 3.46"}}}], "run_times": ["r²SCAN relaxations and elastic bands in our DFT code, for a hop into a vacancy, 4 runs (119 atoms): 24 to 37 s each on one H200.", "searches for lower electronic states, and single points in r²SCAN, PBEsol and RPBE, in our DFT code, 6 runs (119 to 120 atoms): 26 to 88 s each on one H200.", "a search for paths on the learned potential PET-MAD-S 1.6, 4 runs (119 atoms): 64 to 603 s each on 4 vCPUs (Intel Xeon).", "r²SCAN relaxations and elastic bands in our DFT code, for a hop into a vacancy, 4 runs (119 atoms): 20 to 48 s each on one H100.", "searches for lower electronic states, and single points in r²SCAN, PBEsol and RPBE, in our DFT code, 9 runs (119 to 120 atoms): 28 to 86 s each on one H100.", "r²SCAN relaxations in our DFT code, of a guest on the host's site, 4 runs (120 atoms): 134 to 222 s each on 8 vCPUs (AMD EPYC).", "r²SCAN relaxation of an element's crystal in our DFT code, 2 runs (1 to 2 atoms): 7 to 12 s each on 8 vCPUs (AMD EPYC).", "PBEsol relaxation of an element's crystal in our DFT code, 2 runs (1 to 2 atoms): 7 to 8 s each on 8 vCPUs (AMD EPYC).", "RPBE relaxation of an element's crystal in our DFT code, 2 runs (1 to 2 atoms): 7 to 8 s each on 8 vCPUs (AMD EPYC)."]}